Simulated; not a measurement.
{"formula": "Fr2CrI4", "space_group": "I4/mmm", "property": "magnetocrystalline anisotropy and orbital moments", "method": {"name": "r²SCAN with spin–orbit coupling, by second variation with a local stand-in for r²SCAN's exchange–correlation kernel in the spins' response", "program": "dft", "known_error": "On 20 ferromagnetic metals in our tests, given their measured structures and orders, it had the measured easy direction for 15 and the anisotropy constant within a factor of two for 10, but another order can reverse its sign."}, "notes": ["These values belong to the calculated collinear order, which may well not be the real one, and another order would have others.", "The finest k-mesh has 1,176 points, with 174 empty bands and a smearing of 0.1 eV.", "An element's sites are numbered as they come in the structure.", "The remaining notes are on the crystal's structure and ground state.", "Nearly all the compounds of Fr from which the hull is built are copies of like elements' compounds, so a missing competing phase is likelier than usual.", "r²SCAN+U+rVV10 can choose the wrong magnetic order, or give one to a crystal that really has none."], "caution": "The crystal's structure or ground state is in some doubt; see the notes after the results.", "structure": {"cell": {"a": 5.805, "c": 18.706}, "sites": [["Fr", "4e", 0, 0, 0.3588], ["Cr", "2a", 0, 0, 0], ["I", "4c", 0, 0.5, 0], ["I", "4e", 0, 0, 0.1512]], "relaxed_in": "r²SCAN+U+rVV10 (U = 1 eV on Cr)", "starting_structure": "a guess, made by putting other elements into another crystal's structure, with its cell estimated from like compounds, by learned potentials and a fit to DFT's volumes"}, "values": {"anisotropy_constant_MJ_per_m3": null}, "ground_state": {"method": "r²SCAN+U+rVV10", "program": "dft", "energy_above_hull_meV_per_atom": 21, "magnetic_order": "ferromagnetic", "kind_of_order_is_decided_in_this_method": false}, "notes_on_the_results": {"notes": ["None of the figures below is given as a value, since it is an oxide or a halide that comes out as a metal, which is often false and then spoils the anisotropy.", "Spin–orbit coupling is added to the collinear state by second variation. In r²SCAN the spin moments within atomic spheres are Cr 3.79, I2 −0.03 μB. This calculation leaves out the U, so its moments and gap differ from the ground state's. The net spin moment gives μ₀M = 0.15 T.", "The easy axis comes out as c. Spins at right angles to it, along a, cost 0.164 meV per magnetic atom more, so K = 0.083 MJ/m³, to within about 0.007 from the k-points and their smearing.", "Orbital moments within atomic spheres, in second variation, with the spins along c and then along a, and positive where parallel to the atom's spin: Cr 0.023 and 0.027; I1 0.012 and 0.005; I2 0.000 and 0.008 μB.", "The remaining notes are on the crystal's structure and ground state.", "The magnetic order is undecided, since the lowest states are too close to rank with confidence.", "The Cr ions lie on a symmetry axis and, by a rough count from the net moment, may have their d level partly filled, and no run started from a Jahn–Teller distortion that alternates from ion to ion. So r²SCAN+U+rVV10 could have missed a gap that needs such a distortion, or an order of the orbitals or charges.", "The crystal comes out as a metal with its U, which suits insulators: a U favours moments, and an order of charges or orbitals that would open a gap can be missed."]}, "run_times": {"this_property": ["r²SCAN single point with force-theorem magnetic anisotropy (7 atoms, 147 k-points, spin-polarised): 3.2 min on 4 vCPUs (Intel Xeon).", "r²SCAN single point with force-theorem magnetic anisotropy (7 atoms, 147 k-points, 1,176-point k-mesh for the non-self-consistent bands, spin-polarised): 2.8 min on 16 vCPUs (Intel Xeon).", "pymatgen, Ewald sums of magnetic dipoles: 1 s on 4 vCPUs (AMD EPYC).", "Together these used 58 vCPU-minutes."]}}